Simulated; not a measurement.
{"what": "the O 1s, Si 2p and Al 2p XPS lines at a defect", "defect": "a vacancy of O", "passivant": "H", "place": "0.6 Å into the amorphous Al₂O₃ from interface 1, amorphous Al₂O₃ under amorphous SiO₂", "stack": "amorphous Al₂O₃ on amorphous SiO₂", "series": ["XPS lines: the passivants of one O vacancy (at O128, a vacancy of O) in a stack of amorphous Al₂O₃ on amorphous SiO₂, by the passivant"], "model": "The clean cell has 235 atoms and is 11.0 × 11.0 Å in the plane. It repeats 11 Å of amorphous Al₂O₃ and 13 Å of amorphous SiO₂, with no vacuum. The periodic stack has 11 Å of amorphous Al₂O₃ and 13 Å of amorphous SiO₂, with two abrupt interfaces and no hydrogen. Both glasses were melted and quenched together, with walls to keep their cations from mixing, on the learned potential NEP89, and then annealed on the learned potential PET-MAD, while a restraint kept the layers from polarising along the normal. This one was chosen from 8 that r²SCAN relaxed, by their energies, gaps, built-in fields and odd coordinations. r²SCAN aged it by keeping whichever of 140 local disturbances lowered it, and relaxed its atoms and its period at a fixed area. It is one model of many possible local structures.", "method": "XPS binding energies by ΔSCF in VASP 6.6.1, with plane waves to 420 eV and PAW potentials, in the screened hybrid HSE06, the meta-GGA r²SCAN and the GGA PBEsol, each self-consistent. A binding energy is the total energy with one core electron taken from one atom, less the ground state's, with the atoms held. The valence electrons relax about the hole. The hole is spherical and has no spin, and the other core electrons are frozen, so there are no multiplets, spin–orbit splittings, satellites or widths. The structures were relaxed beforehand in our DFT code's HSE06. The runs have the one k-point (¼, ¼, ¼). The electron leaves the cell, and the hole's periodic images are removed by this study's own solution of Komsa and Pasquarello's model, with the layers' calculated optical permittivities. That leaves a lone hole at its nearest interface, with the thick layer on each side going on for ever, and with any layer of under 8.5 Å between them as it is. No layer has free carriers. The defect has the lowest form that a search found near its site, from starts that were built by rule or proposed by learned potentials. It's named as it was built, and its bonds show what it became. Only a few of the added and near atoms have a hole. Most near ones were picked for a bond to an added atom or for the largest change of their potential in our DFT code, so they aren't typical. Each charge has the spin that a search for lower electronic states found in our DFT code, and keeps it with the hole. Of the charges that stayed at the defect, those given are up to three that HSE06 has lowest as the Fermi level crosses the gap of amorphous Al₂O₃, with the one at its top, and the neutral one of a bare O vacancy. None under −4 was tried, and those over +4 only for some impurities and added protons. The defect's own images are removed by that model too, with static permittivities, and its cell is lined up with the clean stack at the far atoms. The PAW files are Al_GW, H, O and Si_GW. VASP's warning from BRMIX comes once, as a charged cell's run starts from neutral atoms' densities, and is harmless there. Where mixing didn't settle, a run went on by direct minimisation, and any error from FEXCP is that first try's.", "known_errors": "Against measurements, this study's HSE06 values (r²SCAN's at metals) were off on average by 0.32 eV (28.4%) in 55 shifts of atoms at interfaces or defects (with the right sign in 50 of the 51 of 0.3 eV or more), 0.33 eV (12.1%) in 16 shifts between layers (with the right sign in 16 of the 16 of 0.3 eV or more) and 0.42 eV (42% of a typical shift of 1 eV) in 38 lines counted from another element's or from a metal's Fermi level. Our marks are 25% with nine right signs in ten for each of the first two groups, and 0.5 eV for the third. By those, the first misses. Without GeO₂'s values, whose miss led us to change Ge's PAW file, the first group was 0.29 eV (26.6%) off, and the first misses. 49 more measured values have no calculated one. A measured peak's assignment to a bonding is itself often inferred, and some were measured on another shell, as Ga's and Ge's 3d. Of the shifts in the first two groups, O's 12 were 0.50 eV (32.1%) off; Si's 36 were 0.20 eV (10.8%) off. As a test of the frozen core, HSE06's shifts between gas molecules were set against all-electron ΔSCF in PySCF: O 1s was, on average over 15 shifts, 0.02 eV (1%) off; Si 2p was, on average over 5 shifts, 0.26 eV (12%) too large; Al 2p was, on average over 2 shifts, 0.15 eV (12%) off. In r²SCAN, a cell of twice the area moved six shifts in three clean stacks by up to 0.04 eV (4% of a shift of 1 eV), and a 4 × 4 mesh of k-points by up to 0.01. A shift between two layers includes this model's interface dipole. Its error can only be judged from the band offsets, which have the functional's own error too. Over this study's defects the size checks average 0.02, 0.03 and 0.07 eV at charges 0, ±1 and ±2 (about 9, 3 and 6% of the initial-state changes), though far-reaching forms have none. At ±3 and ±4, where few have one, the correction for the defect's images averages 0.4 eV (25%). No higher charge has one, so those are the least sure. ", "notes": ["With the defect in charge +3, the passivant has left the vacancy's neighbours, and bonds only to O208; H236 lies 2.3 Å from the site of O128, on which it was put; 18 bonds beyond the defect's own atoms have formed or broken, so the changes include a rearrangement of the stack; the far atoms' levels scatter by up to 0.25 eV about the model of its charge (25% of a shift of 1 eV), so the correction and line-up that all its values share are less sure.", "With the defect in charge +1, 5 bonds beyond the defect's own atoms have formed or broken, so the changes include a rearrangement of the stack.", "With the defect in charge −1, H236 lies 1.7 Å from the site of O128, on which it was put."], "conventions": "A shift is positive where the binding energy is higher, and counts from a layer's mean line in the clean stack: O 1s and Al 2p from that of the amorphous Al₂O₃ and Si 2p from that of the amorphous SiO₂. A mean line is that of the layer's regular inner atoms, with their mean initial state and the mean screening of up to three of them. A shift's initial-state part is that of the core's Kohn–Sham level in the ground state, and its final-state part is the rest, which comes from how the hole is screened. Each binding energy is calculated as a difference from the same line in a gas, and put on an absolute scale by the measured O 1s at 539.9 eV in H₂O (as given in Huang, J. Chem. Theory Comput., 20, 7990, 2024), Si 2p at 107.3 eV in SiH₄ (as given in Ozaki, arXiv:1607.05544, 2016) and Al 2p at 79.33 eV in Al(C₅H₇O₂)₃ (as given in Schaaf, Lawrence Berkeley Laboratory preprint LBL-4176, 1975, on an old scale that is probably about 0.2 eV low). A shift uses no measured value. The valence edge of amorphous Al₂O₃ is its bulk's, at the layer's middle in the clean stack, in each functional's own bands, and a crystal's includes spin–orbit coupling. Its distance from this cell's last filled level is our DFT code's, with r²SCAN's for PBEsol. A measurement from the Fermi level is higher by that level's height over the edge. An IAO charge is an atom's charge in our DFT code's intrinsic atomic orbitals, in HSE06, without the hole. Atoms keep their numbers in the clean stack. A depth counts from the plane that divides two layers, which an interface's own atoms can lie on either side of. Interface 1 is amorphous Al₂O₃ under amorphous SiO₂. Interface 2 is amorphous Al₂O₃ over amorphous SiO₂. Added atoms follow the last. A change is an atom's binding energy with the defect, less its own in the clean stack. Places in Å count from the defect's centre, with z across the layers. In the model of the images the defect is three Gaussian charges of either sign, at that centre and 4 Å above and below it, which add up to its own and are fitted to the far atoms' levels.", "mean_lines_of_the_clean_stack": [{"line": "Al 2p", "layer": "amorphous Al₂O₃", "inner_atoms": 24, "of_which_a_hole_counts_in_the_mean": 3, "shift_eV": "the zero", "Al 2p binding energy from the valence edge of amorphous Al₂O₃, eV": {"HSE06": 72.06, "r²SCAN": 72.88, "PBEsol": 73.17}, "standard_deviation_of_their_initial_state_shifts_in_PBEsol_eV": 0.43, "slope_of_the_layer's_initial_state_shifts_along_z_in_PBEsol_eV_per_nm": -0.09, "part of the line that is screening by the other layers, in the continuum model, eV": 0.03}, {"line": "O 1s", "layer": "amorphous Al₂O₃", "inner_atoms": 36, "of_which_a_hole_counts_in_the_mean": 3, "shift_eV": "the zero", "O 1s binding energy from the valence edge of amorphous Al₂O₃, eV": {"HSE06": 528.57, "r²SCAN": 529.46, "PBEsol": 529.8}, "standard_deviation_of_their_initial_state_shifts_in_PBEsol_eV": 0.51, "slope_of_the_layer's_initial_state_shifts_along_z_in_PBEsol_eV_per_nm": -0.09, "part of the line that is screening by the other layers, in the continuum model, eV": 0.03}, {"line": "Si 2p", "layer": "amorphous SiO₂", "inner_atoms": 17, "of_which_a_hole_counts_in_the_mean": 3, "shift_eV": "the zero", "Si 2p binding energy from the valence edge of amorphous Al₂O₃, eV": {"HSE06": 100.19, "r²SCAN": 101.01, "PBEsol": 101.13}, "standard_deviation_of_their_initial_state_shifts_in_PBEsol_eV": 0.2, "slope_of_the_layer's_initial_state_shifts_along_z_in_PBEsol_eV_per_nm": -0.02, "part of the line that is screening by the other layers, in the continuum model, eV": -0.04}, {"line": "O 1s", "layer": "amorphous SiO₂", "inner_atoms": 33, "of_which_a_hole_counts_in_the_mean": 3, "shift_eV": {"HSE06": 0.68, "r²SCAN": 0.68, "PBEsol": 0.68}, "O 1s binding energy from the valence edge of amorphous Al₂O₃, eV": {"HSE06": 529.25, "r²SCAN": 530.14, "PBEsol": 530.48}, "standard_deviation_of_their_initial_state_shifts_in_PBEsol_eV": 0.16, "slope_of_the_layer's_initial_state_shifts_along_z_in_PBEsol_eV_per_nm": -0.02, "part of the line that is screening by the other layers, in the continuum model, eV": -0.04}], "the_same_atoms_in_the_clean_stack": [{"atom": "O208", "place": "1.2 Å into the amorphous Al₂O₃ from interface 1", "bonds_angstrom": {"Si132": 1.682, "Al50": 1.871, "Al49": 1.888}, "bond_angles_degrees": [119, 119, 122], "iao_charge": -0.87, "O 1s shift, eV": {"HSE06": 0.5, "r²SCAN": 0.49, "PBEsol": 0.47}, "parts_of_PBEsol's_shift_eV": {"initial_state": 0.33, "final_state": 0.14}}, {"atom": "Si132", "place": "0.2 Å into the amorphous Al₂O₃ from interface 1", "bonds_angstrom": {"O128": 1.593, "O110": 1.605, "O65": 1.614, "O208": 1.682}, "iao_charge": 1.76, "Si 2p shift, eV": {"HSE06": -0.82, "r²SCAN": -0.82, "PBEsol": -0.81}, "parts_of_PBEsol's_shift_eV": {"initial_state": -0.62, "final_state": -0.19}}, {"atom": "Al38", "place": "2.2 Å into the amorphous Al₂O₃ from interface 1", "bonds_angstrom": {"O128": 1.718, "O96": 1.751, "O98": 1.751, "O70": 1.756}, "iao_charge": 1.34, "Al 2p shift, eV": {"HSE06": -0.7, "r²SCAN": -0.69, "PBEsol": -0.65}, "parts_of_PBEsol's_shift_eV": {"initial_state": -0.78, "final_state": 0.13}}], "with_the_defect": [{"charge": "+3", "net_spin_moment_mu_B": 0, "Fermi levels at which our DFT code's HSE06 has it lowest of the charges that stayed at the defect, in eV over the valence edge of amorphous Al₂O₃ where that layer comes nearest, in a gap of 5.44 eV": [0.0], "place": "1.9 Å into the amorphous Al₂O₃ from interface 1", "new_bonds_angstrom": {"Al3–O74": 2.01, "Al12–O68": 2.1, "Al14–O99": 2.17, "Al15–O217": 2.04, "Al16–O123": 2.22, "Al17–O190": 2.12, "Al20–O191": 1.87, "Al36–O89": 1.87, "Al38–O81": 1.85, "Al43–O97": 1.85, "Al44–O175": 1.92, "Al49–O92": 1.93, "O54–Si132": 1.76, "O84–Si163": 1.94, "O208–H236": 0.98}, "broken_bonds_angstrom": {"Al14–O97": 2.7, "Al30–O194": 2.77, "Al36–O175": 3.39, "Al49–O208": 3.29}, "atoms_with_a_hole": [{"atom": "O208", "which": "bonded to the added H", "place": "1.0 Å into the amorphous Al₂O₃ from interface 1", "bonds_angstrom": {"H236": 0.978, "Si132": 1.673, "Al50": 1.95}, "bond_angles_degrees": [118, 120, 121], "iao_charge": -0.74, "O 1s shift, eV": {"HSE06": 4.05, "r²SCAN": 4.02, "PBEsol": 3.82}, "parts_of_PBEsol's_shift_eV": {"initial_state": 3.27, "final_state": 0.55}, "change_eV": {"HSE06": 3.55, "r²SCAN": 3.53, "PBEsol": 3.36}, "parts_of_PBEsol's_change_eV": {"initial_state": 2.93, "final_state": 0.43}}, {"atom": "Si132", "which": "2.3 Å from the defect's centre", "place": "0.2 Å into the amorphous Al₂O₃ from interface 1", "bonds_angstrom": {"O110": 1.55, "O65": 1.593, "O208": 1.673, "O54": 1.764}, "iao_charge": 1.79, "Si 2p shift, eV": {"HSE06": 2.07, "r²SCAN": 2.02, "PBEsol": 1.91}, "parts_of_PBEsol's_shift_eV": {"initial_state": 2.12, "final_state": -0.21}, "change_eV": {"HSE06": 2.89, "r²SCAN": 2.84, "PBEsol": 2.73}, "parts_of_PBEsol's_change_eV": {"initial_state": 2.74, "final_state": -0.01}}, {"atom": "Al38", "which": "2.9 Å from the defect's centre", "place": "3.1 Å into the amorphous Al₂O₃ from interface 1", "bonds_angstrom": {"O98": 1.703, "O70": 1.77, "O96": 1.777, "O81": 1.848}, "iao_charge": 1.38, "Al 2p shift, eV": {"HSE06": 1.46, "r²SCAN": 1.44, "PBEsol": 1.43}, "parts_of_PBEsol's_shift_eV": {"initial_state": 1.36, "final_state": 0.07}, "change_eV": {"HSE06": 2.16, "r²SCAN": 2.13, "PBEsol": 2.07}, "parts_of_PBEsol's_change_eV": {"initial_state": 2.13, "final_state": -0.06}}], "near_atoms_angstrom": {"H236": [0.0, 0.0, 0.0], "O208": [0.18, 0.43, 0.86], "O70": [-0.76, -0.56, -1.66], "Si132": [-1.1, 1.13, 1.67], "Al50": [2.01, 0.8, 1.43], "Al49": [-0.31, 1.17, -2.31], "O200": [1.55, 1.14, -1.87], "O110": [-2.45, 0.79, 0.98], "O213": [2.77, -0.55, 0.54], "Al38": [-2.13, -1.59, -1.22], "O112": [-0.78, 2.56, -1.2], "O129": [2.17, 2.3, 0.5], "O65": [-0.97, 0.65, 3.18], "O56": [2.07, -1.73, -2.11], "Al31": [2.76, -1.99, -0.47], "O54": [-1.09, 2.89, 1.56], "O219": [1.22, 1.79, 2.8]}, "PBEsol's initial-state changes of the near atoms' lines, with no hole, eV": {"O208 1s": 2.93, "O70 1s": 1.7, "Si132 2p": 2.74, "Al50 2p": 1.32, "Al49 2p": 1.34, "O200 1s": 0.71, "O110 1s": 1.85, "O213 1s": 1.06, "Al38 2p": 2.13, "O112 1s": 1.49, "O129 1s": 1.36, "O65 1s": 1.65, "O56 1s": 0.61, "Al31 2p": 0.84, "O54 1s": 3.51, "O219 1s": 1.48}}, {"charge": "+1", "net_spin_moment_mu_B": 0, "place": "0.3 Å into the amorphous Al₂O₃ from interface 1", "new_bonds_angstrom": {"Al15–O217": 1.99, "Al26–O188": 1.91, "Al38–O81": 1.82, "Si132–H236": 1.47}, "broken_bonds_angstrom": {"Al20–O175": 3.01, "Al49–O188": 4.1}, "atoms_with_a_hole": [{"atom": "O208", "which": "2.5 Å from the defect's centre", "place": "1.0 Å into the amorphous Al₂O₃ from interface 1", "bonds_angstrom": {"Si132": 1.689, "Al49": 1.764, "Al50": 1.906}, "bond_angles_degrees": [106, 126, 126], "iao_charge": -0.88, "O 1s shift, eV": {"HSE06": 1.74, "r²SCAN": 1.73, "PBEsol": 1.65}, "parts_of_PBEsol's_shift_eV": {"initial_state": 1.45, "final_state": 0.2}, "change_eV": {"HSE06": 1.24, "r²SCAN": 1.24, "PBEsol": 1.18}, "parts_of_PBEsol's_change_eV": {"initial_state": 1.12, "final_state": 0.06}}, {"atom": "Si132", "which": "bonded to the added H", "place": "0.1 Å into the amorphous Al₂O₃ from interface 1", "bonds_angstrom": {"H236": 1.469, "O110": 1.592, "O65": 1.611, "O208": 1.689}, "iao_charge": 1.54, "Si 2p shift, eV": {"HSE06": -0.08, "r²SCAN": -0.09, "PBEsol": -0.1}, "parts_of_PBEsol's_shift_eV": {"initial_state": 0.16, "final_state": -0.26}, "change_eV": {"HSE06": 0.74, "r²SCAN": 0.72, "PBEsol": 0.71}, "parts_of_PBEsol's_change_eV": {"initial_state": 0.78, "final_state": -0.07}}, {"atom": "Al38", "which": "2.8 Å from the defect's centre", "place": "3.0 Å into the amorphous Al₂O₃ from interface 1", "bonds_angstrom": {"O98": 1.707, "O96": 1.732, "O70": 1.794, "O81": 1.821}, "iao_charge": 1.38, "Al 2p shift, eV": {"HSE06": 0.75, "r²SCAN": 0.73, "PBEsol": 0.72}, "parts_of_PBEsol's_shift_eV": {"initial_state": 0.64, "final_state": 0.08}, "change_eV": {"HSE06": 1.44, "r²SCAN": 1.42, "PBEsol": 1.36}, "parts_of_PBEsol's_change_eV": {"initial_state": 1.42, "final_state": -0.06}}], "near_atoms_angstrom": {"H236": [0.0, 0.0, 0.0], "Si132": [0.14, 1.44, 0.26], "O208": [1.42, 1.92, -0.72], "O65": [0.66, 1.71, 1.76], "O110": [-1.17, 2.28, -0.11], "O57": [0.81, -2.53, 0.06], "O80": [-0.9, -1.59, 2.01], "O98": [-2.15, 0.55, -1.71], "Al38": [-0.86, 0.05, -2.72], "Si162": [-0.43, -2.79, 1.05], "O96": [-0.54, -1.64, -2.5], "Al6": [-2.83, 1.8, -0.53], "O70": [0.35, 1.29, -3.16], "Al13": [-1.61, -2.72, -1.63], "O224": [-1.7, -3.15, 0.05], "Al49": [1.3, 2.59, -2.35], "Al11": [2.19, -2.97, -0.87]}, "PBEsol's initial-state changes of the near atoms' lines, with no hole, eV": {"Si132 2p": 0.78, "O208 1s": 1.12, "O65 1s": 0.62, "O110 1s": 0.71, "O57 1s": 0.63, "O80 1s": 0.58, "O98 1s": 0.74, "Al38 2p": 1.42, "Si162 2p": 0.51, "O96 1s": 0.37, "Al6 2p": 0.55, "O70 1s": 1.53, "Al13 2p": 0.42, "O224 1s": 0.46, "Al49 2p": 0.74, "Al11 2p": 0.46}}, {"charge": "−1", "net_spin_moment_mu_B": 0, "Fermi levels at which our DFT code's HSE06 has it lowest of the charges that stayed at the defect, in eV over the valence edge of amorphous Al₂O₃ where that layer comes nearest, in a gap of 5.44 eV": [4.76, 5.44], "place": "1.2 Å into the amorphous Al₂O₃ from interface 1", "new_bonds_angstrom": {"Al13–H236": 1.67, "Al36–O96": 2.0, "Al38–H236": 1.62}, "atoms_with_a_hole": [{"atom": "O208", "which": "4.2 Å from the defect's centre", "place": "1.3 Å into the amorphous Al₂O₃ from interface 1", "bonds_angstrom": {"Si132": 1.726, "Al49": 1.829, "Al50": 1.847}, "bond_angles_degrees": [116, 120, 122], "iao_charge": -0.88, "O 1s shift, eV": {"HSE06": -0.46, "r²SCAN": -0.45, "PBEsol": -0.43}, "parts_of_PBEsol's_shift_eV": {"initial_state": -0.4, "final_state": -0.03}, "change_eV": {"HSE06": -0.96, "r²SCAN": -0.94, "PBEsol": -0.9}, "parts_of_PBEsol's_change_eV": {"initial_state": -0.73, "final_state": -0.17}}, {"atom": "Si132", "which": "3.1 Å from the defect's centre", "place": "0.4 Å into the amorphous Al₂O₃ from interface 1", "bonds_angstrom": {"O110": 1.639, "O65": 1.66, "O208": 1.726, "Al38": 2.427}, "iao_charge": 1.18, "Si 2p shift, eV": {"HSE06": -2.59, "r²SCAN": -2.63, "PBEsol": -2.45}, "parts_of_PBEsol's_shift_eV": {"initial_state": -1.8, "final_state": -0.65}, "change_eV": {"HSE06": -1.77, "r²SCAN": -1.81, "PBEsol": -1.63}, "parts_of_PBEsol's_change_eV": {"initial_state": -1.17, "final_state": -0.46}}, {"atom": "Al38", "which": "bonded to the added H", "place": "2.1 Å into the amorphous Al₂O₃ from interface 1", "bonds_angstrom": {"H236": 1.616, "O98": 1.767, "O70": 1.788, "O96": 2.097, "Si132": 2.427}, "iao_charge": 0.91, "Al 2p shift, eV": {"HSE06": -1.72, "r²SCAN": -1.75, "PBEsol": -1.65}, "parts_of_PBEsol's_shift_eV": {"initial_state": -1.27, "final_state": -0.38}, "change_eV": {"HSE06": -1.02, "r²SCAN": -1.06, "PBEsol": -1.0}, "parts_of_PBEsol's_change_eV": {"initial_state": -0.49, "final_state": -0.51}}], "near_atoms_angstrom": {"H236": [0.0, 0.0, 0.0], "Al38": [0.04, 1.32, -0.93], "Al13": [-1.13, -0.75], "O57": [1.49, -1.21, 1.1], "O96": [-0.45, -0.23, -2.25], "O224": [-1.13, -1.8, 0.94], "Si162": [0.14, -1.43, 1.94], "O98": [-1.6, 2.0, -0.9], "O218": [-2.65, -0.45, -0.53], "O194": [-0.02, -2.52, -1.37], "O80": [-0.33, -0.2, 2.89], "Si132": [0.67, 2.92, 0.78], "O70": [1.25, 2.02, -2.03], "Al11": [2.76, -1.54, 0.02], "Al30": [0.9, -1.48, -2.66], "O60": [2.55, -1.41, -1.76], "Al4": [-3.01, -1.48, 0.97], "O208": [1.94, 3.69, -0.12]}, "PBEsol's initial-state changes of the near atoms' lines, with no hole, eV": {"Al38 2p": -0.49, "Al13 2p": -0.88, "O57 1s": -0.47, "O96 1s": -0.88, "O224 1s": -0.75, "Si162 2p": -0.48, "O98 1s": -0.57, "O218 1s": -0.65, "O194 1s": -0.49, "O80 1s": -0.37, "Si132 2p": -1.17, "O70 1s": -0.58, "Al11 2p": -0.35, "Al30 2p": -0.55, "O60 1s": -0.34, "Al4 2p": -0.66}}], "agreement_of_the_functionals_on_the_changes": {"margin": 0.1, "all methods": {"on_each_atom's_sign": {"agree": 9, "disagree": 0}, "on_each_pair's_order": {"agree": 35, "disagree": 0, "too_close_to_tell": 1}}, "r²SCAN against HSE06": {"on_each_atom's_sign": {"agree": 9, "disagree": 0}, "on_each_pair's_order": {"agree": 35, "disagree": 0, "too_close_to_tell": 1}, "mean_difference": -0.0222, "mean_absolute_difference_as_percent_of_the_mean_size": 1.5, "mean_absolute_difference_in_changes_between_atoms_as_percent_of_their_mean_size": 1.1}, "PBEsol against HSE06": {"on_each_atom's_sign": {"agree": 9, "disagree": 0}, "on_each_pair's_order": {"agree": 35, "disagree": 0, "too_close_to_tell": 1}, "mean_difference": -0.0433, "mean_absolute_difference_as_percent_of_the_mean_size": 5.3, "mean_absolute_difference_in_changes_between_atoms_as_percent_of_their_mean_size": 5.6}}, "median minutes for one hole on 32 CPUs, with each functional starting from the last one's orbitals": {"PBEsol": 2.9, "r²SCAN": 3.2, "HSE06": 12.9}, "run_times": ["single points of the ground state in VASP, in PBEsol, then r²SCAN, then HSE06, 4 runs (235 atoms): 1,224 to 2,028 s each on 32 vCPUs (AMD EPYC, Intel Xeon).", "single points with a core hole in VASP, in PBEsol, then r²SCAN, then HSE06, 24 runs (235 atoms): 689 to 1,622 s each on 32 vCPUs (AMD EPYC, Intel Xeon)."]}